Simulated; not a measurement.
{"formula": "Ti(IO3)4", "space_group": "P-1", "property": "Seebeck coefficient against doping and temperature", "of": {"carriers": "holes"}, "method": {"name": "Boltzmann equation at a constant relaxation time, on HSE06's bands with spin–orbit coupling, as our own script fitted them to its levels and r²SCAN's", "program": "The DFT code and BoltzTraP2 26.3.1", "known_error": "In our only tests with gaps over 1 eV in r²SCAN, on three oxides and TiCoSb, whose gaps reach 2.2 eV, it fell short of all 14 measured coefficients, typically by a third."}, "notes": ["BoltzTraP2 interpolated the bands from 268 k-points that symmetry leaves distinct, and misses further points near the edges by about 1 meV.", "Each mass is that of one parabolic band with as many holes and the same conductivity or Seebeck coefficient.", "The values without an axis are for grains of all orientations side by side. In so low a symmetry the axes are the conductivity's principal ones, which are found anew at each doping and temperature.", "While one sign of carrier conducts, the coefficient depends on how the relaxation time changes with energy, and not on its length. The second set of values has scattering in proportion to the density of states, which in doped crystals missed measurements by more, nearly always falling short, and sometimes had the wrong sign.", "The highest power factor is sought among the dopings of 10¹⁷ to 10²¹ per cm³ that give the coefficient the carriers' own sign, and leave the Fermi level within 0.5 eV of the gap.", "Doping only moves the Fermi level in the static crystal's bands, which is crude at 10²¹ per cm³. Phonon drag and polarons are left out, and whether the crystal can be so doped or so heated isn't calculated.", "The remaining notes are on the crystal's structure and ground state.", "The gap in r²SCAN is typically 20 to 30% too narrow, by our tests."], "structure": {"cell": {"a": 5.38, "b": 6.813, "c": 7.521, "alpha": 89.91, "beta": 75.39, "gamma": 77.88}, "sites": [["Ti", "1a", 0, 0, 0], ["I", "2i", 0.0761, 0.3149, 0.3216], ["I", "2i", 0.4818, 0.2611, 0.7768], ["O", "2i", 0.0621, 0.738, 0.872], ["O", "2i", 0.1551, 0.4423, 0.6124], ["O", "2i", 0.262, 0.9036, 0.1304], ["O", "2i", 0.2751, 0.0743, 0.7991], ["O", "2i", 0.3389, 0.8005, 0.4557], ["O", "2i", 0.3483, 0.4045, 0.1828]], "relaxed_in": "r²SCAN", "starting_structure": "a calculated one from the Open Quantum Materials Database"}, "values": {"net_doping_per_cm3": [1e+18, 1e+19, 1e+20, 1e+21], "seebeck_coefficient_microvolt_per_K": {"300 K": [661, 463, 270, 104], "600 K": [740, 542, 344, 151], "900 K": [778, 580, 382, 185]}, "seebeck_coefficient_with_scattering_by_density_of_states_microvolt_per_K": {"300 K": [597, 399, 208, 62], "600 K": [688, 490, 293, 109], "900 K": [735, 536, 338, 145]}, "seebeck_coefficient_by_axis_microvolt_per_K": {"best conducting": {"300 K": [658, 460, 266, 100], "600 K": [735, 536, 339, 146], "900 K": [770, 572, 373, 176]}, "second": {"300 K": [666, 468, 274, 112], "600 K": [748, 550, 352, 160], "900 K": [788, 590, 392, 196]}, "third": {"300 K": [665, 467, 273, 103], "600 K": [741, 542, 344, 152], "900 K": [784, 586, 388, 193]}}, "conductivity_over_relaxation_time_1e18_per_ohm_m_s": {"300 K": [0.013, 0.13, 1.3, 11], "600 K": [0.0099, 0.099, 0.98, 8.6], "900 K": [0.0074, 0.074, 0.73, 6.5]}, "conductivity_over_relaxation_time_by_axis_1e18_per_ohm_m_s": {"best conducting": {"300 K": [0.021, 0.21, 2.1, 17], "600 K": [0.016, 0.16, 1.5, 13], "900 K": [0.011, 0.11, 1.1, 9.9]}, "second": {"300 K": [0.011, 0.11, 1.0, 9.5], "600 K": [0.0087, 0.087, 0.86, 7.8], "900 K": [0.0068, 0.068, 0.67, 6.1]}, "third": {"300 K": [0.0069, 0.069, 0.68, 5.9], "600 K": [0.0054, 0.054, 0.53, 4.6], "900 K": [0.0041, 0.041, 0.4, 3.6]}}, "fermi_level_below_the_valence_band_top_eV": {"300 K": [-0.14, -0.08, -0.01, 0.08], "600 K": [-0.33, -0.21, -0.09, 0.05], "900 K": [-0.55, -0.37, -0.19, 0.0]}, "conductivity_mass_in_electron_masses": {"300 K": [2.2, 2.2, 2.2, 2.6], "600 K": [2.8, 2.8, 2.9, 3.3], "900 K": [3.8, 3.8, 3.8, 4.3]}, "seebeck_mass_in_electron_masses": {"300 K": [3.7, 3.7, 3.7, 3.8], "600 K": [3.4, 3.4, 3.4, 3.1], "900 K": [3.0, 3.0, 3.0, 2.8]}, "highest_power_factor_over_relaxation_time_1e10_W_per_m_K2_s": {"300 K": 13, "600 K": 20, "900 K": 22}, "doping_at_that_power_factor_per_cm3": {"300 K": 5e+20, "600 K": 7e+20, "900 K": 9e+20}, "seebeck_coefficient_at_that_power_factor_microvolt_per_K": {"300 K": 146, "600 K": 183, "900 K": 192}, "gap_of_these_bands_eV": 3.75}, "ground_state": {"method": "r²SCAN", "program": "dft", "energy_above_hull_meV_per_atom": 0, "magnetic_order": "none"}, "notes_on_the_results": {"notes": ["The bands are r²SCAN's, corrected by a fit to HSE06's own levels at 52 k-points. Near the edges the fit misses a point that is left out of it by about 9 meV, on average.", "The bands have a gap of 3.75 eV, against a gap of 2.78 eV in r²SCAN with spin–orbit coupling.", "Within 0.3 eV of their top, the valence bands have maxima at a point near k = (0.26, 0.28, 0.53) (2 valleys), at a point near k = (0.38, 0.08, −0.13) (2 valleys, 0.25 eV lower), at a point near k = (0.29, 0.15, 0.17) (2 valleys, 0.25 eV lower) and at a point near k = (0.01, 0.42, 0.22) (2 valleys, 0.28 eV lower). Here k is in the reciprocal axes of the conventional cell. Near the valence band's top the fit misses one of HSE06's own levels by 33 meV, so a valley there may be only the fit's, and the holes' masses and coefficients may be well off. Valleys with a barrier of under 15 meV between them count as one."]}, "run_times": {"this_property": ["r²SCAN+SOC single point with band energies, 7 runs (17 atoms, 45 k-points): from 17 s (bands at 13 k-points) to 52 s (bands at 85 k-points) on 16 vCPUs (Intel Xeon), summing to 4.3 min.", "Gaussian-process model of a hybrid's correction to the bands, 4 runs: 1 to 2 s each on 4 vCPUs (AMD EPYC), summing to 6 s.", "HSE06+SOC single point with band energies, 4 runs (17 atoms, 18 k-points, light settings): from 2.2 min (bands at 9 k-points) to 3.1 min (bands at 12 k-points) on 16 vCPUs (Intel Xeon), summing to 10 min.", "BoltzTraP2, band interpolation and Boltzmann transport (17 atoms, 15 bands, 268 irreducible k-points): 6 s on 4 vCPUs (AMD EPYC).", "BoltzTraP2, band interpolation and search for valleys (17 atoms, 15 bands, 268 irreducible k-points): 2 s on 4 vCPUs (AMD EPYC).", "Together these used 3.9 vCPU-hours."]}}